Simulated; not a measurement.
{"series": "Wet etching by HF, with 2 further water molecules: Si–NHSiH₃, with NH₂ or F on the centre", "what_changes": "the number of F groups on the centre", "about": "These values are gathered from the members' own records, and the series may have further members that aren't given here. A pair of members is compared in the methods that have both. The methods disagree on it if two put it in opposite orders, each by more than any stated margin, and it's otherwise too close to tell if one is within that margin. Signs are counted likewise. A percentage is null where the mean size is within the margin. Agreement between methods doesn't show that they're right.", "quantities": [{"quantity": "the free-energy barrier at 25 °C, in kJ/mol, as the largest rise from the separate reactants, their complex or an intermediate", "methods_and_checks": ["Each cluster is a free molecule, whose name gives the bond that breaks after a dash, or as atoms 1 and 2 of its SMILES, and one step's rate isn't a film's etch rate. The functionals' values are def2-TZVPD single points by PySCF 2.15.1, in SMD water unless another continuum is named, on B3LYP-D4's structures, which a learned potential proposed, and with B3LYP-D4's vibrations. Any CCSD(T) is Psi4 1.11's DLPNO, with MP2's correction to the basis limit and ωB97M-V's solvation. The separate reactants are the cluster alone, and the etchant with its waters, each at 1 mol/L but for water, which is pure. Every method's barrier is along the path whose top is the lowest found by ωB97M-V, though it may start from a minimum beside that path, and every method's highest free energy is on that same path, which needn't be the lowest by the other methods. These calculations missed their check against measurements. ωB97M-V's barriers are 13 kJ/mol (17%) off on average for molecules in water, and order 49 of 53 clearly different pairs rightly, but its differences are about as far off as the measured ones are large. Against films' etch rates it's 27 kJ/mol (30%) off for Si, Ge and their compounds, and 44 (54%) too low for metals' oxides. It orders only 24 of 35 clear pairs of films rightly, and wrongly makes nitride faster than silica in dilute HF, and Ge slower than Si in H₂O₂."]}, {"quantity": "the path's highest free energy above the separate reactants at 25 °C, in kJ/mol", "methods_and_checks": ["Each cluster is a free molecule, whose name gives the bond that breaks after a dash, or as atoms 1 and 2 of its SMILES, and one step's rate isn't a film's etch rate. The functionals' values are def2-TZVPD single points by PySCF 2.15.1, in SMD water unless another continuum is named, on B3LYP-D4's structures, which a learned potential proposed, and with B3LYP-D4's vibrations. Any CCSD(T) is Psi4 1.11's DLPNO, with MP2's correction to the basis limit and ωB97M-V's solvation. The separate reactants are the cluster alone, and the etchant with its waters, each at 1 mol/L but for water, which is pure. Every method's barrier is along the path whose top is the lowest found by ωB97M-V, though it may start from a minimum beside that path, and every method's highest free energy is on that same path, which needn't be the lowest by the other methods. These calculations missed their check against measurements. ωB97M-V's barriers are 13 kJ/mol (17%) off on average for molecules in water, and order 49 of 53 clearly different pairs rightly, but its differences are about as far off as the measured ones are large. Against films' etch rates it's 27 kJ/mol (30%) off for Si, Ge and their compounds, and 44 (54%) too low for metals' oxides. It orders only 24 of 35 clear pairs of films rightly, and wrongly makes nitride faster than silica in dilute HF, and Ge slower than Si in H₂O₂."], "members": [{"member": "Si(NH₂)₂F–NHSiH₃", "ωB97M-V": 22.7, "PBE0-D3(BJ)": 24.3, "r²SCAN-D4": 16.6, "LC-ωPBE-D3(BJ)": 22.9, "CCSD(T)": 28.6, "ωB97M-V in C-PCM": 36.0}, {"member": "SiF₃–NHSiH₃", "ωB97M-V": 29.8, "PBE0-D3(BJ)": 33.8, "r²SCAN-D4": 22.9, "LC-ωPBE-D3(BJ)": 34.6, "CCSD(T)": 40.8, "ωB97M-V in C-PCM": 38.5}], "agreement": {"margin": 4.0, "all methods": {"on_each_member's_sign": {"agree": 2, "disagree": 0}, "on_each_pair's_order": {"agree": 0, "disagree": 0, "too_close_to_tell": 1}}, "PBE0-D3(BJ) against ωB97M-V": {"on_each_member's_sign": {"agree": 2, "disagree": 0}, "on_each_pair's_order": {"agree": 1, "disagree": 0}, "mean_difference": 2.8, "mean_absolute_difference_as_percent_of_the_mean_size": 10.7, "mean_absolute_difference_in_changes_between_members_as_percent_of_their_mean_size": 33.8}, "r²SCAN-D4 against ωB97M-V": {"on_each_member's_sign": {"agree": 2, "disagree": 0}, "on_each_pair's_order": {"agree": 1, "disagree": 0}, "mean_difference": -6.5, "mean_absolute_difference_as_percent_of_the_mean_size": 24.8, "mean_absolute_difference_in_changes_between_members_as_percent_of_their_mean_size": 11.3}, "LC-ωPBE-D3(BJ) against ωB97M-V": {"on_each_member's_sign": {"agree": 2, "disagree": 0}, "on_each_pair's_order": {"agree": 1, "disagree": 0}, "mean_difference": 2.5, "mean_absolute_difference_as_percent_of_the_mean_size": 9.5, "mean_absolute_difference_in_changes_between_members_as_percent_of_their_mean_size": 64.8}, "CCSD(T) against ωB97M-V": {"on_each_member's_sign": {"agree": 2, "disagree": 0}, "on_each_pair's_order": {"agree": 1, "disagree": 0}, "mean_difference": 8.45, "mean_absolute_difference_as_percent_of_the_mean_size": 32.2, "mean_absolute_difference_in_changes_between_members_as_percent_of_their_mean_size": 71.8}, "ωB97M-V in C-PCM against ωB97M-V": {"on_each_member's_sign": {"agree": 2, "disagree": 0}, "on_each_pair's_order": {"agree": 0, "disagree": 0, "too_close_to_tell": 1}, "mean_difference": 11.0, "mean_absolute_difference_as_percent_of_the_mean_size": 41.9, "mean_absolute_difference_in_changes_between_members_as_percent_of_their_mean_size": 64.8}}}, {"quantity": "the free energy of the whole reaction with the neutral reagent, between separate molecules with no explicit water at 25 °C, in kJ/mol", "methods_and_checks": ["Each cluster is a free molecule, whose name gives the bond that breaks after a dash, or as atoms 1 and 2 of its SMILES, and one step's rate isn't a film's etch rate. The functionals' values are def2-TZVPD single points by PySCF 2.15.1, in SMD water unless another continuum is named, on B3LYP-D4's structures, which a learned potential proposed, and with B3LYP-D4's vibrations. Any CCSD(T) is Psi4 1.11's DLPNO, with MP2's correction to the basis limit and ωB97M-V's solvation. The separate reactants are the cluster alone, and the etchant with its waters, each at 1 mol/L but for water, which is pure.", "Against eight measured equilibria, ωB97M-V's net reactions are 28 kJ/mol (109%) too favourable for the four in which HF replaces a borate's OH, and 6 (47%) off on average for the rest.", "Against the NBS tables (Wagman et al., J. Phys. Chem. Ref. Data 11, Suppl. 2, 1982), ωB97M-V in SMD hydrates a lone HF 14 kJ/mol (43%) too weakly, and a water 4 kJ/mol (16%) too strongly, which by itself makes the side with HF too high."], "members": [{"member": "Si(NH₂)₂F–NHSiH₃", "ωB97M-V": -77.1, "PBE0-D3(BJ)": -72.6, "r²SCAN-D4": -81.5, "LC-ωPBE-D3(BJ)": -72.2, "CCSD(T)": -76.4, "ωB97M-V in C-PCM": -78.3}, {"member": "SiF₃–NHSiH₃", "ωB97M-V": -42.2, "PBE0-D3(BJ)": -39.2, "r²SCAN-D4": -49.1, "LC-ωPBE-D3(BJ)": -36.0, "CCSD(T)": -45.0, "ωB97M-V in C-PCM": -45.2}], "agreement": {"margin": 4.0, "all methods": {"on_each_member's_sign": {"agree": 2, "disagree": 0}, "on_each_pair's_order": {"agree": 1, "disagree": 0}}, "PBE0-D3(BJ) against ωB97M-V": {"on_each_member's_sign": {"agree": 2, "disagree": 0}, "on_each_pair's_order": {"agree": 1, "disagree": 0}, "mean_difference": 3.75, "mean_absolute_difference_as_percent_of_the_mean_size": 6.3, "mean_absolute_difference_in_changes_between_members_as_percent_of_their_mean_size": 4.3}, "r²SCAN-D4 against ωB97M-V": {"on_each_member's_sign": {"agree": 2, "disagree": 0}, "on_each_pair's_order": {"agree": 1, "disagree": 0}, "mean_difference": -5.65, "mean_absolute_difference_as_percent_of_the_mean_size": 9.5, "mean_absolute_difference_in_changes_between_members_as_percent_of_their_mean_size": 7.2}, "LC-ωPBE-D3(BJ) against ωB97M-V": {"on_each_member's_sign": {"agree": 2, "disagree": 0}, "on_each_pair's_order": {"agree": 1, "disagree": 0}, "mean_difference": 5.55, "mean_absolute_difference_as_percent_of_the_mean_size": 9.3, "mean_absolute_difference_in_changes_between_members_as_percent_of_their_mean_size": 3.7}, "CCSD(T) against ωB97M-V": {"on_each_member's_sign": {"agree": 2, "disagree": 0}, "on_each_pair's_order": {"agree": 1, "disagree": 0}, "mean_difference": -1.05, "mean_absolute_difference_as_percent_of_the_mean_size": 2.9, "mean_absolute_difference_in_changes_between_members_as_percent_of_their_mean_size": 10.0}, "ωB97M-V in C-PCM against ωB97M-V": {"on_each_member's_sign": {"agree": 2, "disagree": 0}, "on_each_pair's_order": {"agree": 1, "disagree": 0}, "mean_difference": -2.1, "mean_absolute_difference_as_percent_of_the_mean_size": 3.5, "mean_absolute_difference_in_changes_between_members_as_percent_of_their_mean_size": 5.2}}}]}